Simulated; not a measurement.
{"formula": "CuGa2AsTe2", "space_group": "I-4m2", "property": "surface energy and band edges", "of": {"face": "(1 0 1)", "terminations": ["As, with Ga at 0.31 Å beneath it as cut", "Cu, with Te at 0.33 Å beneath it as cut"]}, "method": {"name": "r²SCAN+rVV10 on a slab", "program": "dft"}, "notes": ["The cut breaks 2.6 Cu–Te (2.53 Å), 2.6 Ga–As (2.48 Å) and 2.6 Ga–Te (2.63 Å) bonds per nm², for the two new faces together.", "The slab's two sides differ, so its energy and stress are their means, and any pair of numbers is in the order of the terminations.", "The slab is bare and stoichiometric. A learned potential (PET-OMat) chose its cut.", "The values leave out spin–orbit coupling.", "The remaining notes are on the crystal's structure and ground state.", "The ground state's two gaps alone don't show whether spin–orbit coupling has inverted the bands.", "r²SCAN+rVV10 puts Cu's and Ag's filled d levels too high, so such a compound's gap is typically 0.6 to 1.1 eV too narrow, and can close.", "With spin–orbit coupling a gap in r²SCAN+rVV10 is usually too narrow, unless the bands are inverted, so it needn't be nearer the real one than the gap without."], "caution": "Some of these results are doubtful; see the notes after them.", "structure": {"cell": {"a": 4.141, "c": 17.755}, "sites": [["Cu", "2a", 0, 0, 0], ["Ga", "4e", 0, 0, 0.3266], ["As", "2c", 0, 0.5, 0.25], ["Te", "4f", 0, 0.5, 0.582]], "relaxed_in": "r²SCAN+rVV10", "starting_structure": "a calculated one, made by putting other elements into a structure from the Materials Project or the Crystallography Open Database and relaxing it with the learned potential PET-OMat", "slab": {"atoms": 36, "thickness_A": 24.2, "surface_cell": {"a": 4.14, "b": 9.35, "gamma": 102.8}}}, "values": {"mean_surface_energy_J_per_m2": null, "ionisation_energy_eV": null, "electron_affinity_eV": null}, "ground_state": {"method": "r²SCAN+rVV10", "program": "dft", "energy_above_hull_meV_per_atom": 17, "magnetic_order": "none"}, "notes_on_the_results": {"notes": ["As cut, the slab has an electric field inside, from a polar cut or from charge that passes between its sides, and it wasn't relaxed. Another termination of this face needn't have one. Such a field tilts a slab's levels, and makes its energy depend on its thickness. So its figures are unreliable, and none is given as a value."], "on_the_method": {"known_error": "None applies, since it gives no value."}}, "run_times": {"this_property": ["The learned potential PET-OMat, first guess at the structure, which DFT may not use (6 atoms): 9 s on 4 vCPUs (AMD EPYC).", "The learned potential PET-OMat, screening and relaxations of candidate slabs, 4 runs (at most 128 atoms): from 27 s (1 face) to 5.0 min (13 faces) on 16 vCPUs (AMD EPYC), summing to 7.0 min.", "r²SCAN+rVV10 relaxation in a fixed cell, 7 runs (cell with vacuum): from 28 s (36 atoms, 16 k-points, 2 steps) to 3.8 min (48 atoms, 27 k-points, 5 steps) on 16 vCPUs, summing to 8.6 min.", "r²SCAN+rVV10 single point, 6 runs: from 24 s (12 atoms, 100 k-points) to 2.1 min (6 atoms, 1,428 k-points) on 4 vCPUs (AMD EPYC), summing to 4.6 min.", "r²SCAN+rVV10 single point, 12 runs: from 22 s (30 atoms, 6 k-points, cell with vacuum) to 2.8 min (36 atoms, 84 k-points, cell with vacuum) on 16 vCPUs (AMD EPYC), summing to 15 min.", "r²SCAN+rVV10 single point with band energies, 3 runs (cell with vacuum): from 69 s (36 atoms, 25 k-points, bands at 28 k-points) to 3.4 min (48 atoms, 56 k-points, bands at 21 k-points) on 16 vCPUs (AMD EPYC), summing to 7.0 min.", "r²SCAN+rVV10 single point with band energies (6 atoms, 147 k-points, bands at 1 k-point): 9 s on 4 vCPUs (AMD EPYC).", "HSE06 single point with band energies (6 atoms, 147 k-points, bands at 4 k-points): 45 s on 16 vCPUs (AMD EPYC).", "HSE06 single point, 4 runs: from 36 s (6 atoms, 147 k-points) to 32 min (30 atoms, 10 k-points, cell with vacuum) on 16 vCPUs (AMD EPYC), summing to 64 min.", "Together these used 27 vCPU-hours.", "These runs were for 5 cuts of its faces together."]}}